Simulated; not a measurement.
{"formula": "CsLiO", "space_group": "Cmce", "property": "orbital make-up of the electronic states", "method": {"name": "r²SCAN+rVV10, with Löwdin's projections of the states", "program": "our DFT code", "known_error": "In our tests on 61 crystals, our DFT code and VASP agreed within 0.05 eV on a centre and 1 point on a share nine times in ten, but another choice of orbitals often changes a share by 10 to 60% of itself, and typically moves a centre by 0.1 eV, or by 0.3 for an early metal's d and 0.7 for a metal's p."}, "notes": ["Our DFT code projects the states on free atoms' orbitals, made orthogonal by Löwdin's method, and our own script averages over energy, so counts and shares are approximate.", "A shell's centre is the mean energy of the middle 80% of its filled states, over all its element's atoms, and its marks are the means around their 10% and 90% points. Its count includes its share of the bonds, so a formally empty shell has one too.", "What a shell has below the lowest energy that is counted, as in the 2s bands of N, O and F, is left out, so its count can be short.", "Energies are from the valence-band top, and states are counted down to −12 eV, or −17 for Cs 5p. A shell may have gaps between its marks, so its centre is a mean and needn't be a level. Weight in a distant band can pull a mark far out, and the centre too.", "The shares of the highest filled and the lowest empty state are means over any states that are degenerate with them. Those within 0.3 eV can differ, since a flatter band nearby can outweigh that state.", "The empty d shell of Cs isn't projected on, so the other atoms' shares take in part of that weight.", "These states are calculated without spin–orbit coupling, which would split Cs 5p.", "The remaining notes are on the crystal's structure and ground state.", "The gap in r²SCAN+rVV10 is typically 20 to 30% too narrow, by our tests."], "caution": "Some of these results are doubtful; see the notes after them.", "structure": {"cell": {"a": 11.084, "b": 6.464, "c": 6.476}, "sites": [["Cs", "8d", 0.16, 0, 0], ["Li", "8f", 0, 0.1211, 0.3785], ["O", "8f", 0, 0.1709, 0.6699]], "relaxed_in": "r²SCAN+rVV10", "starting_structure": "a calculated one from the Alexandria database"}, "values": {"filled_shells": {"Cs 5p": {"electrons_per_atom": 5.9, "centre_eV": -8.28, "lower_mark_eV": -9.1, "upper_mark_eV": -7.5}, "O 2p": {"electrons_per_atom": 5.5, "centre_eV": -0.59, "lower_mark_eV": -1.3, "upper_mark_eV": -0.2}}, "shares_within_0.3_eV_of_the_valence_band_top_percent": {"O 2p": 93, "the rest": 7}, "shares_within_0.3_eV_of_the_conduction_band_bottom_percent": {"O 2p": 1, "the rest": 99}, "shares_of_the_highest_filled_state_percent": {"O 2p": 94, "the rest": 6}, "shares_of_the_lowest_empty_state_percent": {"O 2p": 1, "the rest": 99}}, "ground_state": {"method": "r²SCAN+rVV10", "program": "our DFT code", "energy_above_hull_meV_per_atom": 25, "magnetic_order": "none"}, "notes_on_the_results": {"notes": ["The highest energy at which Cs 5p holds most of the states is −7.38 eV, and the next band begins 5.95 eV above that.", "The rest of the states lies in shells that aren't named, such as most elements' outer s, or in no orbital, as between the atoms. At the conduction-band bottom it is so large that the named shells are a poor description. Most metals' empty p shells aren't projected on, so their neighbours' counts and shares take in part of that weight.", "The remaining notes are on the crystal's structure and ground state.", "Learned potentials relaxed some other structures of this formula and put them higher, and DFT didn't calculate them, so one may still be lower."]}, "run_times": {"this_property": ["Our DFT code, r²SCAN+rVV10 single point with density of states (12 atoms, 100 k-points, 900-point k-mesh for the density of states): 28 s on 16 vCPUs (Intel Xeon)."]}}